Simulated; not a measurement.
{"formula": "NiRuAl2", "space_group": "Fm-3m", "property": "optical response and colour of a metal", "method": {"name": "r²SCAN", "program": "dft", "known_error": "In our tests on 21 metals, its reflectance near 633 nm missed the measured one by 4 percentage points in the median, but by 19 to 28 in copper, TiN and AuAl₂, and in an earlier test by 38 in VN."}, "notes": ["The spectrum is that of independent particles, without local fields or spin–orbit coupling. The free electrons' damping isn't calculated, but taken as 0.1 eV. The transitions between bands are smeared by 0.1 eV, and their lifetimes, which would smooth peaks and dips, are left out.", "A reflectance is a flat surface's at normal incidence, and the colour is that of its mirror reflection in daylight. They and ε are means over polarisations. The film is free-standing and has that mean ε, and the sunlight is AM1.5G. The sphere is far smaller than the wavelength, and a value for a range is a mean over photon energy.", "The lowest plasmon is taken as the first energy at which ε₁ rises through zero with an ε₂ under 2, or under 5 if that zero is sharp. The strongest peak of energy loss can lie far higher. Over 8 eV ε₁ often grazes zero, so the plasmon can be many eV wide, and another zero could have counted. Its energy hasn't been tested against measurement."], "values": {"unscreened_plasma_energy_of_free_electrons_eV": 4.84, "lowest_plasmon_eV": 20.2, "interband_onset_eV": null, "reflectance_percent": {"450 nm": 45, "550 nm": 47, "633 nm": 50, "650 nm": 50}, "permittivity_at_633_nm": {"ε1": -0.25, "ε2": 15}, "interband_ε2": {"0.5 eV": 44, "0.75 eV": 32, "1 eV": 25, "1.25 eV": 21, "1.5 eV": 19, "2 eV": 15, "3 eV": 11, "5 eV": 5.0}, "plasmonic_quality_−ε1/ε2_at_633_nm": 0.02, "colour_CIELAB": {"L*": 75, "a*": 1, "b*": 2, "C*": 3}, "sunlight_absorbed_by_an_opaque_piece_percent": 45, "daylight_through_a_10_nm_film_percent": 31, "absorption_of_a_small_sphere_in_water_um2_per_um3": {"400 to 700 nm": 18, "700 to 1350 nm": 6.8}, "mean_interband_ε2_from_800_to_2500_nm": 27}, "structure": {"cell": {"a": 5.846}, "sites": [["Ni", "4a", 0, 0, 0], ["Ru", "4b", 0.5, 0.5, 0.5], ["Al", "8c", 0.25, 0.25, 0.25]], "relaxed_in": "r²SCAN", "starting_structure": "a calculated one from the Open Quantum Materials Database"}, "ground_state": {"method": "r²SCAN", "program": "dft", "energy_above_hull_meV_per_atom": 45, "magnetic_order": "none"}, "notes_on_the_results": {"notes": ["The mean ε₁ first rises through zero at 2.02 eV, but with an ε₂ of 15 that is too damped to count as a plasmon. The lowest zero that is sharp, or has little loss, is the plasmon at 20.20 eV.", "Up to 8 eV, the mean ε₂ of the transitions between bands has local peaks of 45 at 0.5 eV and 9.3 at 6.2 eV. It is already over 1 at 0.3 eV, the lowest energy that is looked at, so no onset is given. A clear window, in which it stays under 1 just above the plasmon, is looked for only where the plasmon lies under 5 eV.", "Between 0.5 and 5 eV, a small sphere of it in water absorbs with its most prominent peak at 4.20 eV, where its cross-section for each volume is 52 μm² per μm³ and ε is 0.22 + 6.4i. The sphere's plasmon needs ε₁ near −3.5 and a small ε₂.", "The remaining notes are on the crystal's structure and ground state.", "The crystal lies 45 meV per atom above another structure of this formula, one from OQMD in space group P4/mmm."]}, "run_times": {"this_property": ["r²SCAN single point with independent-particle optics (4 atoms, 11×11×11 k-mesh, 48 bands, k·p interpolation between the k-points): 31 s on 4 vCPUs (Intel Xeon)."]}}